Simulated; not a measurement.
{"formula": "LiHSeO3", "space_group": "P2_12_12_1", "property": "spin–orbit splittings at the band edges", "method": {"name": "r²SCAN with spin–orbit coupling", "program": "dft", "known_error": "In our tests on 11 semiconductors with no atom heavier than tellurium, r²SCAN's split-off energies were typically 5% under the measured ones (in Carrier and Wei, arXiv:cond-mat/0403409), while its gaps are usually too narrow, and its spin splittings have had only one test against measurement (Sakano et al., arXiv:1205.3005)."}, "notes": ["The bands, and so the gap, were made self-consistent with spin–orbit coupling, with no atom moved.", "Coordinates of k are in the reciprocal axes of the conventional cell.", "The remaining notes are on the crystal's structure and ground state.", "The gap in r²SCAN is typically 20 to 30% too narrow, by our tests."], "structure": {"cell": {"a": 5.058, "b": 5.223, "c": 11.191}, "sites": [["Li", "4a", 0.0067, 0.0666, 0.1671], ["H", "4a", 0.0174, 0.0626, 0.5803], ["Se", "4a", 0.1182, 0.4845, 0.6027], ["O", "4a", 0.1424, 0.4135, 0.1929], ["O", "4a", 0.1808, 0.1437, 0.6155], ["O", "4a", 0.2366, 0.5422, 0.4658]], "relaxed_in": "r²SCAN", "starting_structure": "a calculated one from the Materials Project"}, "values": {"r²SCAN_gap_without_the_coupling_eV": 4.87, "r²SCAN_gap_with_the_coupling_eV": 4.87, "valence_top_at": "near k = (0.48, 0, 0)", "conduction_bottom_at": "near k = (0.03, 0.45, 0)", "valence_spin_splitting_meV": 1, "conduction_spin_splitting_meV": 4}, "ground_state": {"method": "r²SCAN", "program": "dft", "energy_above_hull_meV_per_atom": 0, "magnetic_order": "none"}, "notes_on_the_results": {"notes": ["Without the coupling, neither edge is a threefold level that lies clear of the other bands, so no split-off energy is given.", "Spins at the valence edge: the band's two branches lie within 1 meV of each other. The edge lies 0.026 Å⁻¹ from the zone-boundary point k = (0.5, 0, 0), where time reversal makes them meet, and 1.8 meV higher than the band there. That is more than the splitting, so the edge has been moved by something else, and no linear coefficient describes it.", "Spins at the conduction edge: the band's two branches lie 4.0 meV apart. The edge lies 0.074 Å⁻¹ from the zone-boundary point k = (0, 0.5, 0), where time reversal makes them meet, and 17 meV lower than the band there. That is more than the splitting, so the edge has been moved by something else, and no linear coefficient describes it."]}, "run_times": {"this_property": ["r²SCAN+SOC single point with band energies (24 atoms, 32 k-points, with a search for the band edges over many further k-points): 67 s on 16 vCPUs (AMD EPYC)."]}}